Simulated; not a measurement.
{"formula": "SrMgF4", "space_group": "P2_1/c", "property": "relaxed structure and formation energy", "method": {"name": "r²SCAN", "program": "dft", "known_error": "On oxides and halides in our tests, it missed measured formation enthalpies by 0.07 eV per atom and volumes by 1% on average. Its competing phases and elements may have used any of our builds. Put on one zero, their energies agreed within 0.13 meV per atom in nine of ten, but about one magnetic run in fifty ended in another state."}, "notes": ["A learned potential took the relaxation's first steps, and DFT finished it. No distortion of lower symmetry was looked for, except any that an order of spins or orbitals brings, so the crystal may be unstable against one.", "The hull is built from a list of measured and predicted phases of these elements, in the same method. Most of those were relaxed by a learned potential and then loosely by DFT, which in a few left the potential's cell as it was.", "A label such as F1 counts that element's sites, in the structure's order.", "The formation energy is relative to fcc Sr (ferromagnetic in r²SCAN, unlike the real metal; the moments lower that metal by about 8 meV per Sr atom), hcp Mg and F₂ molecules.", "The gap of a halide in r²SCAN is typically 25 to 35% too narrow, by our tests."], "values": {"formation_energy_eV_per_atom": -3.963, "energy_above_hull_meV_per_atom": 75, "cohesive_energy_eV_per_atom": 5.13, "band_gap_eV": 7.68, "gap_is_direct": true, "least_direct_gap_eV": 7.68, "density_g_per_cm3": 3.88, "volume_Å3_per_atom": 13.39, "magnetic_order": "none", "dimensions_of_bonding": 3, "is_polar": false, "nearest_neighbours_Å": {"Mg–F": 1.9, "Sr–F": 2.33}, "neighbours": {"Sr": "8 F at 2.33 to 2.85 Å", "Mg": "6 F (2 at 1.90, 2 at 2.06 and 2 at 2.14 Å) [MgF₆ octahedron, uneven bonds, angles 82 to 98°]", "F1": "1 Mg at 1.90 Å and 2 Sr at 2.33 and 2.41 Å", "F2": "2 Mg at 2.06 and 2.14 Å (134° apart) and 2 Sr at 2.64 and 2.85 Å"}, "shortest_distances_of_other_pairs_Å": {"Sr–Mg": 3.64, "Sr–Sr": 3.87, "Mg–Mg": 3.87}, "lowest_mixture_of_other_formulas": [{"formula": "MgF2", "space_group": "P4_2/mnm", "share_of_atoms": 0.5, "formation_energy_eV_per_atom": -3.835, "structure_is_from": "the Materials Project"}, {"formula": "SrF2", "space_group": "Fm-3m", "share_of_atoms": 0.5, "formation_energy_eV_per_atom": -4.24, "structure_is_from": "the Materials Project"}], "energy_above_that_mixture_meV_per_atom": 75}, "measured": ["Measured on SrMgF4 (Cmcm): density 3.9 g/cm³ (X-ray density, X-ray powder diffraction).", "Measured on SrMgF4 (P21): volume 13.20 Å³/atom (150 K, diffraction).", "Measured on SrMgF4 (P21): volume 13.31 Å³/atom (298 K, diffraction)."], "structure": {"cell": {"a": 5.396, "b": 5.519, "c": 5.418, "beta": 95.37}, "sites": [["Sr", "2a", 0, 0, 0], ["Mg", "2d", 0.5, 0, 0.5], ["F", "4e", 0.1837, 0.136, 0.3992], ["F", "4e", 0.3594, 0.7038, 0.2741]], "relaxed_in": "r²SCAN", "before_relaxation": {"source": "a calculated one from the Alexandria database", "space_group": "P2_1/c", "cell": {"a": 5.506, "b": 5.58, "c": 5.489, "beta": 95.79}, "sites": [["Sr", "2a", 0, 0, 0], ["Mg", "2d", 0.5, 0, 0.5], ["F", "4e", 0.1873, 0.1403, 0.3948], ["F", "4e", 0.3563, 0.7046, 0.273]]}}, "notes_on_the_results": {"notes": ["Through its 8 F, Sr shares edges with 4 Sr and 4 Mg, and corners with 4 Mg. Through its 6 F, Mg shares edges with 4 Sr, and corners with 4 Sr and 4 Mg (Mg–F–Mg 134°).", "Another structure of this formula, a measured one (COD 2012071) in space group P2_1, lies 59 meV per atom below the crystal. That structure has a formation energy of −4.022 eV per atom and 13.2 Å³ per atom, and is listed with 72 atoms in its primitive cell. On its own mesh of k-points, that structure's gap is 7.7 eV in r²SCAN.", "No moments survive from a start with parallel spins.", "The band gap is direct, at Γ."]}, "run_times": {"relaxation_and_ground_state": ["The learned potential PET-MAD, first guess at the structure, which DFT may not use (12 atoms): 11 s on 4 vCPUs (Intel Xeon).", "r²SCAN single point, 2 runs (12 atoms): 16 s (60 k-points, spin-polarised) and 20 s (250 k-points) on 4 vCPUs (Intel Xeon).", "r²SCAN relaxation (12 atoms, 60 k-points, 5 steps): 16 s on 4 vCPUs (Intel Xeon).", "r²SCAN single point with band energies (12 atoms, 60 k-points, bands at 126 k-points): 7 s on 16 vCPUs (Intel Xeon).", "r²SCAN single point with band energies (12 atoms, 60 k-points, bands at 21 k-points): 12 s on 4 vCPUs (Intel Xeon).", "Together these used 6.9 vCPU-minutes."]}}